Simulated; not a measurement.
{"step": "CO* → C* + O*", "face": "Rh(211)", "about": "Part of a network of reactions for the thermal atomic layer deposition of Rh on itself. The slab was cut from the crystal at rev-vdW-DF2's lattice (a = 3.811 Å), and is 8.4 Å thick, with its lowest 50% of atoms held. It has (111) terraces three atoms wide, between (100) steps. In rev-vdW-DF2's tests of this slab with Cl, CO and an adatom, a finer k-mesh than the energies' moved an energy of adsorption by up to 0.02 eV (1.3%), a wider cell (where the site was the same) by 0.006 eV (0.4%), and more held layers by 0.03 eV (1.7%), where the percentages are of those energies' mean size. The clean slab has no moment in rev-vdW-DF2, but r²SCAN+rVV10 has a magnetic state that is 2 meV an atom lower, which isn't used.", "method": "Plane-wave PAW DFT in our DFT code. rev-vdW-DF2 made the structures and vibrations, from starts that learned potentials proposed, and r²SCAN+rVV10, optB88-vdW and RPBE are single points on those structures. optB88-vdW is close kin to rev-vdW-DF2, so their agreement shows little, and RPBE has no dispersion, so it binds large fragments too weakly. A star marks what is adsorbed. Each fragment is alone in its cell on a clean face, where a film that grows is crowded and rough. Energies are electronic, with no zero-point energy unless they say so. The slab is Rh72, with its lowest 36 atoms held, in a cell of 1.07 nm² by 25 Å, with a dipole correction. Its k-mesh is 2×2 shifted for structures and 3×3 for energies, which are extrapolated from a Gaussian smearing of 0.2 eV. Each energy had a search for lower electronic states. rev-vdW-DF2's also tested for a magnet, and the other methods have spin only where it found one. Wavenumbers are with the slab held still, so by the reduced mass the stretch of a bond to one of its atoms is too low, by up to about half where that atom is much the lighter. Reactants and products are each at their lowest found, and apart, from runs that aren't among those timed here. Free molecules and solids were relaxed in rev-vdW-DF2 too, in cells and meshes of their own, and each method has one cutoff for them and the slab. Atoms count as bonded within 1.22 times the sum of their covalent radii plus 0.1 Å, and hollows of different stacking aren't told apart.", "search": "The learned potential PET-MAD began 18 scans and 40 guesses with the bonds half made, and refined the lowest, which it also tried at 24 other places. Another learned potential climbed from 32 copies of the lowest tops. DFT tried 2 of the lowest paths, and a lower one may exist. Moves between sites and conformers are taken to be faster than the step. One calculator jumped between all these structures, which is the likely cause of any warning on its trajectory's energy.", "known_errors": ["Against 15 barriers of small molecules on Ru, Rh, Ir and NiAl, derived from measurements (three are those of functionals that match molecular beams, one of them RPBE), the mean absolute error was 0.41 eV (46% of the mean size) in rev-vdW-DF2, 0.50 (55%) in r²SCAN+rVV10, 0.35 (39%) in optB88-vdW and 0.16 (18%) in RPBE. On average rev-vdW-DF2 put the 7 from the gas 0.56 eV (77%) too low, the 5 splittings on the surface 0.29 eV (31%) too low and the 3 recombinations 0.28 eV (22%) too high. In rev-vdW-DF2, 29 differences between them of over 0.2 eV (0.87 on average) were 58% off, and 86% had the right sign. So rev-vdW-DF2 missed our pass mark (0.2 eV and 25%, with differences under 50% off and 85% right in sign). RPBE met it. Trends between faces are barely tested. No measured case had a halogen, a precursor or a large ligand, or was on Mo or a silicide.", "A random 162 steps were searched again on PET-MAD alone, about three times as hard and from another seed. In rev-vdW-DF2 its top was over 0.1 eV lower (about 14% of a typical barrier) in 24, and that much higher in 11. Only 10 of the lower ones were converged saddles that lead to the products, and those were at most 0.5 eV lower.", "As a test of the program alone, VASP made r²SCAN+rVV10 single points on the same structures for 1099 steps of smaller fragments without spin. Its barriers differed from our DFT code's by a mean 0.004 eV (0.6% of their mean size), and by at most 0.03."], "outcome": "The top is a saddle that was converged on DFT's forces, with a negative curvature along its mode. DFT relaxations from its two sides gave the structures before and after it. Those could stop at 0.05 eV/Å, so either may be a shelf and no true minimum.", "top_above_the_reactants_eV": {"rev-vdW-DF2": 1.7, "r²SCAN+rVV10": 1.67, "optB88-vdW": 1.78, "RPBE": 2.07, "range": "0.40 eV, 22% of their mean size (0.11 eV without RPBE)"}, "top_above_the_free_molecule_eV": {"rev-vdW-DF2": -0.47, "r²SCAN+rVV10": -0.7, "optB88-vdW": -0.33, "RPBE": 0.31, "range": "1.01 eV, 223% of their mean size (0.37 eV without RPBE)", "signs": "differ, but only by RPBE's"}, "reaction_energy_eV": {"rev-vdW-DF2": 0.45, "r²SCAN+rVV10": 0.34, "optB88-vdW": 0.59, "RPBE": 0.75, "range": "0.41 eV, 77% of their mean size (0.25 eV without RPBE)", "signs": "agree"}, "rates": {"about": "By transition-state theory, at kT/h over the highest in free energy of the top and the two sides, with no tunnelling, diffusion or count of equivalent paths. Where two fragments meet, a constant is per site, and is to be multiplied by both coverages. The adsorbate's atoms vibrate harmonically on a rigid slab, with imaginary modes and those under 50 cm⁻¹ raised to that, which understates the entropy of what is loosely bound.", "°C": [200, 300, 400], "forward": {"rev-vdW-DF2_zero_point_change_to_the_top_eV": -0.05, "rev-vdW-DF2_prefactor_over_the_top_at_300_°C_per_s": "5.8e+11", "log10_rate_constant_per_s": {"rev-vdW-DF2": [-5.8, -2.8, -0.6], "r²SCAN+rVV10": [-5.5, -2.5, -0.4], "optB88-vdW": [-6.7, -3.5, -1.2], "RPBE": [-9.8, -6.0, -3.4], "range": [4.3, 3.5, 3.0], "range_without_RPBE": [1.2, 1.0, 0.8]}}, "backward": {"rev-vdW-DF2_zero_point_change_to_the_top_eV": -0.01, "rev-vdW-DF2_prefactor_over_the_top_at_300_°C_per_s": "3.4e+12", "log10_rate_constant_per_s": {"rev-vdW-DF2": [-0.7, 1.6, 3.3], "r²SCAN+rVV10": [-1.5, 1.0, 2.7], "optB88-vdW": [0.0, 2.2, 3.7], "RPBE": [-1.4, 1.0, 2.8], "range": [1.5, 1.2, 1.0], "range_without_RPBE": [1.5, 1.2, 1.0]}}, "from_the_gas": {"about": "Of an ideal gas that is trapped at every collision, and then either leaves or takes this step, on 15 sites a nm².", "collisions_per_site_and_s_at_10_Pa": [15000.0, 14000.0, 13000.0], "log10_chance_per_collision": {"rev-vdW-DF2": [-0.1, -0.3, -0.6], "r²SCAN+rVV10": [0.0, 0.0, 0.0], "optB88-vdW": [-0.7, -1.2, -1.6], "RPBE": [-7.5, -6.9, -6.4], "range": [7.5, 6.9, 6.4], "range_without_RPBE": [0.7, 1.2, 1.6]}}}, "in_rev-vdW-DF2": {"apart": {"CO*": "C to 2 Rh", "C*": "C to 5 Rh", "O*": "O to 2 Rh"}, "along_the_path": {"before": {"eV_against_the_top_on_the_structures_mesh": -1.46, "parting_C1–O2_Å": 1.21, "bonded": "C to 3 Rh"}, "top": {"eV_against_the_top_on_the_structures_mesh": 0.0, "parting_C1–O2_Å": 2.04, "bonded": "C to 3 Rh; O to 2 Rh"}, "after": {"eV_against_the_top_on_the_structures_mesh": -0.33, "parting_C1–O2_Å": 3.04, "bonded": "C to 3 Rh; O to 2 Rh"}}, "at_the_top": {"bonds_to_the_slab_Å": {"C1–Rh(s)": [1.92, 1.93, 1.93], "O2–Rh(s)": [1.94, 1.94]}, "bader_charge_e": -0.94, "bader_charges_e": {"C1": -0.25, "O2": -0.69}, "work_function_eV": {"clean": 5.15, "with_it": 5.37}, "d_band_centre_of_the_bonded_atoms_when_clean_eV": -1.76, "largest_move_of_a_slab_atom_Å": 0.18, "wavenumbers_cm-1": "311i 389 406 484 488 525", "structure_Å": "C1 0.00 0.00 -0.08; O2 -1.06 -1.30 1.08; Rh(s) -1.34 0.59 -1.33; Rh(s) 0.84 -1.20 -1.33; Rh(s) 1.18 1.44 -0.55; Rh(s) -2.73 -1.13 0.10; Rh(s) -0.56 -2.90 0.10"}}, "notes": ["No barrier was sought between the gas and its adsorbed state."], "run_times": ["a search for a fragment's poses with the learned potential PET-MAD (74 atoms): 110 s on 16 vCPUs (AMD EPYC).", "a search for a step's saddles with the learned potential PET-MAD (74 atoms): 295 s on 16 vCPUs (AMD EPYC).", "rev-vdW-DF2 search for a saddle and its ends in our DFT code, with the learned potential PET-MAD choosing the steps (74 atoms): 1,151 s on 16 vCPUs (Intel Xeon).", "rev-vdW-DF2 relaxation of a slab in our DFT code (72 atoms): 34 s on 16 vCPUs (AMD EPYC).", "rev-vdW-DF2 single point on a slab in our DFT code, with a search for lower electronic states, 3 runs (72 to 74 atoms): 25 to 363 s each on 16 vCPUs (AMD EPYC).", "r²SCAN+rVV10 single point on a slab in our DFT code, with a search for lower electronic states, 2 runs (72 to 74 atoms): 122 to 217 s each on 16 vCPUs (AMD EPYC, Intel Xeon).", "optB88-vdW single point on a slab in our DFT code, with a search for lower electronic states, 2 runs (72 to 74 atoms): 38 to 53 s each on 16 vCPUs (AMD EPYC).", "RPBE single point on a slab in our DFT code, with a search for lower electronic states, 2 runs (72 to 74 atoms): 29 to 79 s each on 16 vCPUs (AMD EPYC, Intel Xeon).", "searches for saddles and their ends with a learned potential, and not DFT (74 atoms): 23 s on one shared H100.", "rev-vdW-DF2 force constants of an adsorbate by finite differences in our DFT code (74 atoms): 251 s on 16 vCPUs (Intel Xeon)."]}